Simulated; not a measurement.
{"formula": "PrPtSn", "space_group": "Pnma", "property": "Bader charges", "method": {"name": "r²SCAN, with Bader's analysis of the density", "program": "our DFT code", "known_error": "In our tests on ten compounds of lanthanides with 4f in the core, our DFT code's charge on the lanthanide was 0.03 to 0.08 e higher than VASP's, and no other element's differed by more."}, "notes": ["A Bader charge is not an oxidation state: in a salt it's usually smaller, and in an alloy it also counts how the atoms share the space.", "Our own script averages the atoms' charges, and gives any maximum of the density on a bond between two like atoms of a non-metal or metalloid to those atoms.", "Electrons between the atoms, as in an electride, count as an atom's unless the density has a maximum there.", "The values leave out spin–orbit coupling.", "The remaining notes are on the crystal's structure and ground state.", "Pr is calculated as trivalent, with its 4f electrons held in the core, so their moment and levels are left out. Its PAW file is pslibrary's, regenerated with an added f projector that was set by agreement with VASP.", "The ground state's values with spin–orbit coupling are our DFT code's without it, plus the changes that VASP finds in r²SCAN, since our DFT code can't add it with our PAW files that hold 4f electrons in the core."], "values": {"mean_charges_e": {"Pr": 1.58, "Pt": -1.6, "Sn": 0.02}, "mean_basin_volumes_Å3": {"Pr": 20.7, "Pt": 27.4, "Sn": 22.6}}, "structure": {"cell": {"a": 7.531, "b": 4.648, "c": 8.08}, "sites": [["Pr", "4c", 0.0132, 0.25, 0.1951], ["Pt", "4c", 0.2927, 0.25, 0.9093], ["Sn", "4c", 0.1761, 0.25, 0.5842]], "relaxed_in": "r²SCAN", "starting_structure": "a calculated one from the Materials Project"}, "ground_state": {"method": "r²SCAN", "program": "our DFT code", "energy_above_hull_meV_per_atom": 0, "magnetic_order_without_4f_moments": "none"}, "run_times": {"this_property": ["Our DFT code, r²SCAN single point with Bader charges (12 atoms, 320 k-points): 24 s on 16 vCPUs (AMD EPYC)."]}}